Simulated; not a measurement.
{"defect": "a dangling bond on Ga, backed by three N", "passivant": "NH₂", "place": "0.6 Å into the Al₀.₂₅Ga₀.₇₅N from interface 1, the metal face, (0001), of Al₀.₂₅Ga₀.₇₅N under SiO₂", "stack": "SiO₂ on the polar faces of Al₀.₂₅Ga₀.₇₅N", "series": ["one dangling bond's passivants (at H156, a dangling bond on Ga, backed by three N) in a stack of SiO₂ on the polar faces of Al₀.₂₅Ga₀.₇₅N, by the passivant"], "model": "The clean cell has 266 atoms and is 11.5 × 11.5 Å in the plane. It repeats 12 Å of Al₀.₂₅Ga₀.₇₅N and 13 Å of amorphous SiO₂, with no vacuum. In the plane the Al₀.₂₅Ga₀.₇₅N has r²SCAN's lattice constant of GaN (a = 3.184 Å). About a quarter of each plane's cations are Al, at random, but its band edges are an ordered alloy's. The film is one small, fully bonded network of about 2.3 g/cm³, which stands in for the glass. Interface 1 has nine Ga–O and three Al–O bonds to the film. Interface 2 has seven N–Si and four N–Ga bonds to the film, with four Ga atoms in the film beside it. Both faces' bonding was chosen by counting electrons, to fill every bond and to offset the crystal's polarisation. The cell has one threefold Al atom and three threefold O atoms. The cell began with the bonds of a model of SiO₂ on the polar faces of GaN. That is one of 48 networks that were annealed by switching bonds under a model of springs, with six H atoms on chosen sorts of site. The learned potential PET-MAD relaxed the lowest, and r²SCAN chose among eight for a low energy, a clean gap, a small field in the channel and a usual density. The cell was aged until 47 anneals and pushes with PET-MAD proposed nothing that r²SCAN put 0.01 eV lower. r²SCAN then relaxed its atoms and its period. A real interface has many local structures, and this is only one.", "method": "Plane-wave PAW DFT in our DFT code, with waves that fade out about a cutoff of 510 eV and end at 561, the one k-point (¼, ¼, ¼) and 0.01 eV of Gaussian smearing. The meta-GGA r²SCAN and the screened hybrid HSE06 each relaxed all the atoms, at a fixed lattice. The learned potential PET-MAD, which knows no charge, relaxed 12 starts of the bare defect and 124 with the passivant, and proposed their forms. Rough neutral single points, and then the relaxed states' orbitals, suggested which charges could be stable with the Fermi level between about -1.0 and 5.3 eV on HSE06's scale below. No charge past ±4 was tried, nor past ±2 in a cell that differs from the clean one only by an O atom or an added H. r²SCAN relaxed the likeliest forms, and any that were built by rule, with the charge +1, 0 or −1 when bare and +2, +1 or 0 with the passivant. In each charge that the passivated one held, it also relaxed any new form among the lowest two that another learned potential found from those forms and 32 or more distortions. For the passivated defect that search had two rounds, whose starts and forms are counted together, repeats included. The second had more and other distortions, and handed up to twice as many forms to r²SCAN. HSE06 relaxed the lowest of them, and further starts. Each charge's lowest state was then solved again with a free spin and a search for lower electronic states. A charge counts only if it stays at the defect, and its periodic images are removed by this study's own solution of Komsa and Pasquarello's model for layered dielectrics. The single points are only of the charges that HSE06 holds. So small a cell can't show a shallow level. A layer's band edges are calculated apart, in the same functional on a k-mesh, and lined up by the potential at its inner atoms. They are the bulk material's, and lack a thin layer's confinement, though a monolayer's are those of the lone sheet. A crystal's have r²SCAN's shift from spin–orbit coupling, which nothing else has, and a glass's lie in the tails of its bands. No energy has vibrations or temperature.", "known_errors": "Against 10 measured activation energies of H₂'s reaction with dangling bonds and of the H's loss, with zero-point terms, HSE06 was 0.35 eV off on average (16% of their size). That missed our marks, but beat predicting no change between like cases. The others' mean misses were: HISS 0.36 eV (17%), r²SCAN 0.39 eV (18%). At the Si and Ge of a channel, its barriers counted from H₂ in the gas were on average 0.33 eV too low (21%), and its energies to free an H atom 0.48 eV too high (18%). Some of the measured barriers count from H₂ dissolved in the oxide, which could move that first error by 0.1 eV (6%) either way. Those are all in Si, SiGe, SiC or SiO₂, and no other material's, passivant's or step's energy was checked. r²SCAN's anharmonic X–H stretches were on average 2.6% from 12 measured ones, some of them on free surfaces. That failed our check, as it did no better between like cases than predicting no change. Against 10 measured levels of dangling bonds at Si and SiC under SiO₂, HSE06 was 0.58 eV off on average (28% of the gap). That failed our check, as it did no better between like cases than predicting no change. On Si its +1/0 levels were on average 0.31 eV too low (28%), and its 0/−1 levels 0.13 eV too high (12%). On SiC those of a C adatom over a second-layer C, which may not be the measured centre, were 2.01 eV too high (62%). On the hollow site, which was tried afterwards, its +1/0 level was 0.43 eV too low (13%), and its 0/−1 level 0.92 eV too high (28%). Against 46 measured levels of main-group defects in bulk crystals, placed in the middle of such stacks' channels, HSE06 gave a value for 43, and was 0.13 eV off on average (7% of the gap). That missed our marks, but beat predicting no change between like cases. Against 24 measured levels of transition metals placed likewise, HSE06 was 0.18 eV off on average (13% of the gap). That passed our check. Against 9 measured levels in insulators, which are less surely assigned, HSE06 gave a value for 7, and was 0.54 eV off on average (8% of the insulator's calculated gap), mostly too low. That missed our marks, but beat predicting no change between like cases. Against 36 measured valence offsets at insulators, HSE06 was 0.73 eV off on average (36% of their size), mostly too low. That missed our marks, but beat predicting no change between like cases. HSE06's isotropic hyperfine couplings were a median of 22% from 9 measured ones. That missed our marks, but beat predicting no change between like cases. This stack's HSE06 barrier for holes from Al₀.₂₅Ga₀.₇₅N into amorphous SiO₂, at its (0001) face, is 2.27 eV (70%) under one laboratory's measurement. A 4×4 k-mesh moved r²SCAN's formation energies of seven defects by up to 0.03 eV (about 1%) in a stack on Si that is 12 Å wide, and a Si vacancy's by 0.18 eV (about 5%) in one of 11 Å. The search for forms had one round unless the method says two, and it can miss a lower one, above all in a glass. After one round, a harder search put some charge over 0.1 eV lower in r²SCAN in 18 of 70 random defects, by 0.55 eV on average (19% of those formation energies) and up to 1.3. After two, a third round did so in 8 of 50 others, by 0.47 eV on average (23% of those formation energies) and up to 1.0. A state with fewer than two unpaired electrons had our DFT code's light search for lower electronic states, and its standard one lowered none of 180 such states. In 139 defects, VASP's r²SCAN levels on the same structures differed by 0.02 eV on average (0.8% of the first layer's HSE06 gap). In 73 cases drawn at random, a wider search from another seed found a passivated form over 0.1 eV lower in r²SCAN for 21, by up to 3.44 eV (74% of its binding energy). In 69 cases, VASP's r²SCAN binding energy on the same structures differed by 0.03 eV on average (0.5%).", "notes": ["The stack was built round an H atom at this site, so a larger passivant may have less room than one that was there as the insulator grew.", "In each charge the search preferred forms in which the passivant stays as a cap on that atom. One with other bonds can be lower.", "In HSE06 the passivant isn't only a cap, as it also bonds to other atoms: in charge +2, N122; in charge 0, Ga137. Such a charge's energies aren't those of one bond.", "Bare: At a level outside the gap of Al₀.₂₅Ga₀.₇₅N, one of the two charges would in time give its carrier to those bands. It stays at the defect here, since this thin cell's gap is wider or its own atoms hold it.", "With the passivant: The defect may have further levels in its own layer's wider gap, since a charge whose orbital lies in the bands of Al₀.₂₅Ga₀.₇₅N can't be kept on it here.", "With the passivant: In charge +2 it lies 0.5 Å into the amorphous SiO₂ from interface 1, the metal face, (0001), of Al₀.₂₅Ga₀.₇₅N under SiO₂.", "With the passivant: In charge +1 it lies 0.7 Å into the amorphous SiO₂ from interface 1, the metal face, (0001), of Al₀.₂₅Ga₀.₇₅N under SiO₂.", "With the passivant: In charge 0 it lies 0.6 Å into the amorphous SiO₂ from interface 1, the metal face, (0001), of Al₀.₂₅Ga₀.₇₅N under SiO₂."], "conventions": "Edges, levels and orbitals count from each functional's own valence edge of Al₀.₂₅Ga₀.₇₅N, where that layer comes nearest to the bare defect. A built-in field makes that edge vary with depth, which moves any energy that changes the charge. A binding energy is what it takes to remove the passivant, and a reaction energy is negative where passivation gives energy off. An energy at an edge or at mid-gap has the Fermi level there in Al₀.₂₅Ga₀.₇₅N, and each defect in its lowest held charge. Atoms keep their numbers in the clean stack, added ones follow those, and z runs across the layers. Each near atom is at its periodic image nearest the defect, so a bond may cross the cell's edge. An IAO charge is an atom's charge in our DFT code's intrinsic atomic orbitals.", "band_edges_eV": {"HSE06": {"Al₀.₂₅Ga₀.₇₅N": {"valence": 0.0, "conduction": 3.72}, "amorphous SiO₂": {"valence": -0.98, "conduction": 6.49}}, "HISS": {"Al₀.₂₅Ga₀.₇₅N": {"valence": 0.0, "conduction": 4.6}, "amorphous SiO₂": {"valence": -1.25, "conduction": 7.29}}, "TASK": {"Al₀.₂₅Ga₀.₇₅N": {"valence": 0.0, "conduction": 3.68}, "amorphous SiO₂": {"valence": -0.89, "conduction": 7.61}}, "r²SCAN": {"Al₀.₂₅Ga₀.₇₅N": {"valence": 0.0, "conduction": 2.9}, "amorphous SiO₂": {"valence": -0.73, "conduction": 5.63}}, "G₀W₀ from HSE06, in the bulk crystal, on HSE06's scale, with no like correction to the defect's levels": {"known_error": "G₀W₀'s edges aren't shown to be better than the hybrids'. It has no vertex terms or vibrations, its gap of Si is 1.41 eV, or 26% over the 1.12 measured at room temperature, and a start from r²SCAN made seven crystals' gaps 6 to 15% narrower.", "Al₀.₂₅Ga₀.₇₅N": {"valence": -0.83, "conduction": 3.65}}}, "binding_energy_eV": {"against a free NH₂ radical": {"with both in charge +1": {"HSE06": 1.12, "HISS": 1.23, "r²SCAN": 1.41}, "with both in charge 0": {"HSE06": 3.85, "HISS": 4.07, "r²SCAN": 3.84}, "at the valence edge": {"HSE06": 2.07, "HISS": 2.49, "r²SCAN": 1.56}, "at mid-gap": {"HSE06": 2.63, "HISS": 2.8, "r²SCAN": 2.91}, "at the conduction edge": {"HSE06": 3.85, "HISS": 3.72, "r²SCAN": 3.84}}}, "reaction_energy_at_mid-gap_eV": {"exchanging atoms with N₂ molecules and H₂ molecules": {"HSE06": -1.15, "HISS": -1.45, "r²SCAN": -1.43}, "from NH₃, giving off 1/2 H₂": {"HSE06": -0.04, "HISS": -0.22, "r²SCAN": -0.44}}, "effect on the gap of Al₀.₂₅Ga₀.₇₅N": {"bare, it has a deep level in the gap; with the passivant, it has a deep level in the gap": ["HSE06", "HISS", "TASK", "r²SCAN"]}, "lowest_held_charges_as_the_Fermi_level_rises_through_that_gap": {"bare": {"HSE06": ["+1", "0"], "HISS": ["+1", "0", "−1"], "TASK": ["+1", "0", "−1"], "r²SCAN": ["+1", "0"]}, "passivated": {"HSE06": ["+2", "0"], "HISS": ["+2", "0"], "TASK": ["+2", "0"], "r²SCAN": ["+2", "0"]}}, "charge_transition_levels_eV": {"bare": {"+1/0": {"HSE06": 3.08, "HISS": 3.58, "TASK": 2.51, "r²SCAN": 2.38}, "0/−1": {"HSE06": 3.74, "HISS": 4.25, "TASK": 3.61, "r²SCAN": 3.13}}, "passivated": {"+2/+1, which are never the lowest together in HSE06": {"HSE06": 0.95, "HISS": 1.26, "TASK": 0.14, "r²SCAN": 0.15}, "+2/0": {"HSE06": 0.65, "HISS": 1.0, "TASK": 0.04, "r²SCAN": 0.05}, "+1/0, which are never the lowest together in HSE06": {"HSE06": 0.35, "HISS": 0.73, "TASK": -0.06, "r²SCAN": -0.06}}}, "agreement_of_the_functionals": {"spread_of_the_binding_energy_at_mid-gap": "0.28 eV, or 11% of HSE06's binding energy", "all_give_the_reaction_with_the_elements_one_sign": true}, "bare_at_mid-gap_in_HSE06": [{"charge": "+1", "net_spin_moment_mu_B": 0, "atoms": [{"atom": "Ga138", "bonds_angstrom": {"N124": 1.867, "N122": 1.872, "N125": 1.883}, "bond_angles_degrees": [115.2, 116.6, 122.3], "iao_charge": 0.97, "iao_charge_in_the_clean_stack": 0.67}], "largest_move_of_a_host_atom_angstrom": {"within 5 Å": 0.44, "beyond": 0.12}, "localised_orbitals": [{"eV": 4.34, "spin": "both", "filling": 0.0, "share_on_the_near_atoms": 0.5, "largest_shares": {"Ga138": 0.22, "N124": 0.05, "N122": 0.05, "N125": 0.04}}], "included_correction_for_periodic_images_eV": 0.12}], "passivated_in_HSE06": [{"charge": "+2", "net_spin_moment_mu_B": 0, "atoms": [{"atom": "N267", "bonds_angstrom": {"H268": 1.019, "H269": 1.039, "N122": 1.516, "Ga138": 1.917}, "bond_angles_degrees": [71.7, 107.0, 108.1, 112.3, 122.6, 125.8], "iao_charge": -0.44}, {"atom": "H268", "bonds_angstrom": {"N267": 1.019}, "iao_charge": 0.33}, {"atom": "H269", "bonds_angstrom": {"N267": 1.039}, "iao_charge": 0.34}, {"atom": "Ga138", "bonds_angstrom": {"N124": 1.856, "N125": 1.873, "N267": 1.917, "N122": 2.036}, "bond_angles_degrees": [45.0, 115.5, 117.6, 118.9, 119.6, 120.1], "iao_charge": 0.94, "iao_charge_in_the_clean_stack": 0.67}, {"atom": "Ga107", "bonds_angstrom": {"N91": 1.879, "N103": 1.882, "N93": 1.888}, "bond_angles_degrees": [117.3, 119.3, 120.1], "iao_charge": 0.91, "iao_charge_in_the_clean_stack": 0.85}, {"atom": "N122", "bonds_angstrom": {"N267": 1.516, "Al136": 1.923, "Ga148": 1.996, "Ga138": 2.036}, "bond_angles_degrees": [63.3, 103.8, 104.7, 113.0, 122.9, 123.9], "iao_charge": -0.65, "iao_charge_in_the_clean_stack": -0.91}], "new_bonds_angstrom": {"N122–N267": 1.52, "Ga138–N267": 1.92, "N267–H268": 1.02, "N267–H269": 1.04}, "broken_bonds_angstrom": {"Ga107–N122": 2.99}, "largest_move_of_a_host_atom_angstrom": {"within 5 Å": 0.59, "beyond": 0.12}, "included_correction_for_periodic_images_eV": 0.41}, {"charge": "+1", "net_spin_moment_mu_B": 1, "atoms": [{"atom": "N267", "bonds_angstrom": {"H269": 1.018, "H268": 1.038, "Ga138": 1.924}, "bond_angles_degrees": [109.9, 115.2, 124.0], "iao_charge": -0.47}, {"atom": "H268", "bonds_angstrom": {"N267": 1.038}, "iao_charge": 0.34}, {"atom": "H269", "bonds_angstrom": {"N267": 1.018}, "iao_charge": 0.34}, {"atom": "Ga138", "bonds_angstrom": {"N124": 1.903, "N125": 1.922, "N267": 1.924, "N122": 1.952}, "bond_angles_degrees": [84.7, 111.1, 112.4, 114.7, 115.2, 116.5], "iao_charge": 0.9, "iao_charge_in_the_clean_stack": 0.67}], "new_bonds_angstrom": {"Ga138–N267": 1.92, "N267–H268": 1.04, "N267–H269": 1.02}, "largest_move_of_a_host_atom_angstrom": {"within 5 Å": 0.23, "beyond": 0.12}, "hirshfeld_spins": {"N267": 0.71}, "hyperfine_couplings_MHz": [{"atom": "Ga138", "isotope": "Ga-69", "isotropic": -129.1, "principal_values": [-131.9, -130.6, -124.8]}, {"atom": "N267", "isotope": "N-14", "isotropic": 39.1, "principal_values": [-3.0, -2.7, 123.0]}, {"atom": "H269", "isotope": "H-1", "isotropic": -59.3, "principal_values": [-108.8, -67.8, -1.4]}, {"atom": "H268", "isotope": "H-1", "isotropic": -53.0, "principal_values": [-99.6, -63.3, 3.9]}], "localised_orbitals": [{"eV": 1.86, "spin": "down", "filling": 0.0, "share_on_the_near_atoms": 0.96, "largest_shares": {"N267": 0.57, "N122": 0.1}}], "included_correction_for_periodic_images_eV": 0.13}, {"charge": "0", "net_spin_moment_mu_B": 0, "atoms": [{"atom": "N267", "bonds_angstrom": {"H268": 1.012, "H269": 1.018, "Ga137": 2.007, "Ga138": 2.014}, "bond_angles_degrees": [89.0, 105.3, 109.0, 112.7, 120.0, 120.3], "iao_charge": -0.78}, {"atom": "H268", "bonds_angstrom": {"N267": 1.012}, "iao_charge": 0.32}, {"atom": "H269", "bonds_angstrom": {"N267": 1.018}, "iao_charge": 0.32}, {"atom": "Ga138", "bonds_angstrom": {"N122": 1.937, "N124": 1.939, "N267": 2.014, "N125": 2.022}, "bond_angles_degrees": [83.8, 94.5, 105.0, 109.4, 115.6, 146.7], "iao_charge": 0.93, "iao_charge_in_the_clean_stack": 0.67}, {"atom": "Ga137", "bonds_angstrom": {"N124": 1.944, "N132": 1.982, "N121": 1.985, "N267": 2.007}, "bond_angles_degrees": [83.9, 95.5, 102.8, 109.0, 113.3, 150.6], "iao_charge": 0.94, "iao_charge_in_the_clean_stack": 0.98}, {"atom": "O151", "bonds_angstrom": {"Si191": 1.6, "Ga140": 1.847}, "bond_angles_degrees": [143.6], "iao_charge": -0.88, "iao_charge_in_the_clean_stack": -0.82}, {"atom": "Ga142", "bonds_angstrom": {"N121": 1.88, "N135": 1.886, "N126": 1.908}, "bond_angles_degrees": [114.4, 115.9, 119.1], "iao_charge": 0.99, "iao_charge_in_the_clean_stack": 0.99}, {"atom": "O154", "bonds_angstrom": {"Si178": 1.629, "Al144": 1.782}, "bond_angles_degrees": [141.2], "iao_charge": -0.93, "iao_charge_in_the_clean_stack": -0.86}], "new_bonds_angstrom": {"Ga137–N267": 2.01, "Ga138–N267": 2.01, "N267–H268": 1.01, "N267–H269": 1.02}, "broken_bonds_angstrom": {"Ga137–O151": 2.8, "Ga142–O154": 2.9}, "largest_move_of_a_host_atom_angstrom": {"within 5 Å": 0.5, "beyond": 0.69}, "included_correction_for_periodic_images_eV": 0.0, "near_atoms_angstrom": {"N267": [0.05, -0.34, 0.04], "H268": [0.72, -0.17, 0.78], "H269": [-0.81, -0.62, 0.51], "Ga138": [0.03, 1.13, -1.33], "Ga137": [0.89, -1.55, -1.33], "N124": [1.47, 0.12, -2.15], "N122": [-1.75, 0.72, -1.97], "O266": [1.38, 0.26, 2.4], "O151": [2.78, -0.28, 0.29], "Al136": [-2.21, -1.06, -1.45], "O153": [-2.46, -1.6, 0.19], "O226": [-1.26, 0.62, 2.77], "N121": [-0.83, -2.23, -2.06], "Si198": [0.23, 1.24, 3.0], "Si191": [2.89, -0.11, 1.88], "Ga140": [3.17, 0.53, -1.32], "N125": [0.46, 3.07, -1.74], "Ga148": [-2.99, 2.11, -1.39], "N132": [2.17, -2.98, -1.82], "Al109": [1.43, 0.09, -3.97], "Si185": [-3.84, -1.46, 1.02], "Ga107": [-1.7, 0.82, -3.91], "Ga142": [-1.24, -4.01, -1.63], "N93": [0.1, 1.34, -4.49], "O154": [0.77, -4.62, 0.37], "Ga110": [0.56, 3.09, -3.81], "Al144": [1.67, -4.73, -1.17], "Si178": [1.0, -4.74, 1.98], "N126": [0.05, -5.37, -2.0], "N135": [-3.04, -4.49, -1.92]}}], "hydrogen's_vibrations_in_r²SCAN": {"charge": "0", "stretches_with_only_that_bond's_atoms_moving_per_cm": [{"bond": "N267–H269", "length_angstrom": 1.02, "with_H": {"harmonic": 3408, "anharmonic_fundamental": 3238}, "with_D": {"harmonic": 2490, "anharmonic_fundamental": 2399}}]}, "higher_forms_with_the_passivant": {"charge +2": {"r²SCAN": [{"eV_higher": 0.41, "net_spin_moment_mu_B": 0, "new_bonds_angstrom": {"N125–N267": 1.52, "Ga138–N267": 1.88, "N267–H268": 1.04, "N267–H269": 1.02}, "broken_bonds_angstrom": {"Ga110–N125": 3.0}}]}, "charge +1": {"r²SCAN": [{"eV_higher": 2.03, "net_spin_moment_mu_B": 1, "new_bonds_angstrom": {"Ga107–Ga138": 2.72, "N122–N267": 1.47, "Ga138–N267": 1.96, "Ga150–O153": 2.2, "N267–H268": 1.02, "N267–H269": 1.03}, "broken_bonds_angstrom": {"Ga107–N122": 3.15, "Ga150–O243": 3.17}}]}, "charge 0": {"HSE06": [{"eV_higher": 0.23, "net_spin_moment_mu_B": 0, "new_bonds_angstrom": {"Al136–N267": 2.03, "Ga138–N267": 2.01, "Ga150–O153": 2.12, "N267–H268": 1.01, "N267–H269": 1.02}, "broken_bonds_angstrom": {"Ga150–O243": 3.06}}], "r²SCAN": [{"eV_higher": 0.14, "net_spin_moment_mu_B": 0, "new_bonds_angstrom": {"Al136–N267": 2.03, "Ga138–N267": 2.02, "Ga150–O153": 2.12, "N267–H268": 1.02, "N267–H269": 1.02}, "broken_bonds_angstrom": {"Ga150–O243": 3.08}}, {"eV_higher": 0.66, "net_spin_moment_mu_B": 0, "new_bonds_angstrom": {"Ga138–N267": 1.94, "Si198–N267": 2.05, "N267–H268": 1.02, "N267–H269": 1.03}}]}}, "run_times": ["r²SCAN relaxation in our DFT code, 6 runs (265 to 266 atoms): 43 to 801 s each on 16 vCPUs (AMD EPYC, Intel Xeon).", "search of the defect's forms with the learned potential PET-MAD, 3 runs (265 to 268 atoms): 134 to 645 s each on 16 vCPUs (Intel Xeon).", "r²SCAN single point with a search for lower states in our DFT code, 4 runs (265 to 266 atoms): 146 to 211 s each on 16 vCPUs (AMD EPYC, Intel Xeon).", "r²SCAN rough single points on the proposed forms in our DFT code, 6 runs (265 to 268 atoms): 40 to 161 s each on 16 vCPUs (AMD EPYC, Intel Xeon 6975P-C).", "HSE06 relaxation in our DFT code, 5 runs (266 to 268 atoms): 17 to 32 s each on one H100.", "HSE06 single point with a search for lower states in our DFT code (266 atoms): 35 s on one H200.", "HSE06 relaxation in our DFT code, 3 runs (265 atoms): 21 to 32 s each on one H200.", "HSE06 single point with a search for lower states in our DFT code, 3 runs (265 atoms): 672 to 904 s each on 32 vCPUs (AMD EPYC, Intel Xeon).", "HISS single point with a search for lower states in our DFT code, 3 runs (265 atoms): 49 to 75 s each on one H200.", "HISS single point with a search for lower states in our DFT code, 4 runs (266 to 268 atoms): 52 to 73 s each on one H100.", "TASK single point with a search for lower states in our DFT code, 4 runs (265 to 266 atoms): 122 to 283 s each on 16 vCPUs (AMD EPYC, Intel Xeon).", "r²SCAN relaxation in our DFT code, 34 runs (266 to 268 atoms): 13 to 41 s each on one H100.", "relaxations with a learned potential, and not DFT, 6 runs (268 atoms): 12 to 18 s each on one shared H100.", "r²SCAN single point with a search for lower states in our DFT code, 3 runs (268 atoms): 13 to 19 s each on one H100.", "HSE06 single point with a search for lower states in our DFT code, 3 runs (268 atoms): 37 to 44 s each on one H100.", "TASK single point with a search for lower states in our DFT code, 3 runs (268 atoms): 12 to 22 s each on one H100.", "r²SCAN displacements of hydrogen in our DFT code (268 atoms): 486 s on 16 vCPUs (Intel Xeon 6975P-C)."]}